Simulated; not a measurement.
{"formula": "CaTi2N3", "space_group": "Immm", "property": "Bader charges", "method": {"name": "r²SCAN, with Bader's analysis of the density", "program": "our DFT code", "known_error": "In our tests on over 100 crystals, our DFT code's and VASP's mean charges of an element differed by 0.01 e in the median, and by about 0.3 e at most, in perchlorates, where our DFT code's match a calculation with all the electrons."}, "notes": ["Sites are numbered by element in the order of the structure's list, and are given only where an element's atoms differ by 0.05 e or more.", "A Bader charge is not an oxidation state: in a salt it's usually smaller, and in an alloy it also counts how the atoms share the space.", "Our own script averages the atoms' charges, and gives any maximum of the density on a bond between two like atoms of a non-metal or metalloid to those atoms.", "Electrons between the atoms, as in an electride, count as an atom's unless the density has a maximum there."], "structure": {"cell": {"a": 3.328, "b": 4.156, "c": 10.284}, "sites": [["Ca", "2a", 0, 0, 0], ["Ti", "4i", 0, 0, 0.3121], ["N", "2c", 0.5, 0.5, 0], ["N", "4j", 0.5, 0, 0.2024]], "relaxed_in": "r²SCAN", "starting_structure": "a calculated one from the Alexandria database"}, "values": {"mean_charges_e": {"Ca": 1.46, "Ti": 1.89, "N": -1.75}, "charges_of_unlike_sites_e": {"N1": -1.72, "N2": -1.77}, "mean_basin_volumes_Å3": {"Ca": 12.1, "Ti": 8.2, "N": 14.2}}, "ground_state": {"method": "r²SCAN", "program": "our DFT code", "energy_above_hull_meV_per_atom": 28, "magnetic_order": "none"}, "run_times": {"this_property": ["Our DFT code, r²SCAN single point with Bader charges (6 atoms, 1,296 k-points): 16 s on 4 vCPUs (AMD EPYC)."]}}